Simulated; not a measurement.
{"property": "adsorption energy", "adsorbate": "GaCl3", "adsorbate_name": "gallium trichloride", "adsorbate_formula": "Cl3Ga", "surface": "bare CoSi₂(111), ending in a Si–Co–Si trilayer", "series": ["Adsorption of the compounds MCl3 on bare CoSi₂(111), ending in a Si–Co–Si trilayer, changing the central atom M", "Adsorption of GaCl3 on bare silicides and aluminides, changing the compound"], "definition": "The energy of the slab with one adsorbate, less those of the relaxed clean slab and the free adsorbate, so that a negative one means binding. It has no zero-point, thermal or spin–orbit term.", "method": "Plane-wave PAW DFT, with a dipole correction and Gaussian smearing of 0.2 eV, extrapolated to none. r²SCAN+rVV10 relaxed the slabs at a cutoff of 570 eV with a shifted 3×3 mesh. rev-vdW-DF2 and vdW-DF2 each relaxed the lowest structure and its references again, with no search of its own (so a looser form may be lower in it) and with the slab scaled to its own lattice, at 510 eV (570 for vdW-DF2). The free adsorbate is in a box, at Γ with 0.01 eV of smearing. The DFT code's cutoffs are the middle of a smooth edge, and its single points have its search for lower electronic states. The slab's runs have no spin.", "slab": "The slab was cut from the bulk crystal, with 3 Si–Co–Si trilayers. The lowest is held at the bulk's places. Its cell has 54 Si and 27 Co, and one adsorbate on one side, which is 0.91 per nm².", "search": "The learned potential PET-MAD with D3 and another learned potential proposed poses from 208 starts and 48 further moves. DFT took a few steps in 13 trials, and went on to relax 6. The search was for the whole molecule, and didn't look for its reactions, whose products may lie much lower. Starts were put in contact, so a barrier may lie between the gas and a structure here.", "known_errors": "This sort of face wasn't checked against measurements. On others r²SCAN+rVV10 mostly bound small adsorbates too strongly, with mean errors of 23% for atoms, radicals and CO on bare metals, 31% for other molecules there and 41% on bare conducting compounds. Against the RPA on its own structures, on Cu, Ru, Mo and TiN, r²SCAN+rVV10 bound molecules more strongly by 0.42 eV on average (44%, in 38 cases), and atoms and radicals by 0.45 eV (12%, in 17). rev-vdW-DF2 did so by 21% and 13%. In 70 random cases, two searches that were at least as thorough as this one differed by over 0.05 eV in five (by up to 1.2 eV, or about 50%), and in a sixth only one of them found a minimum with the molecule whole. So a lower structure is missed in a few per cent or more. In 25 cases, 1.3 to 2 times the area moved the energy by 0.02 eV on average (1%), and 0.19 at most. On ten metallic faces two more held layers moved CO's and O's energies by 0.06 eV on average (2%), and by 0.13 at most.", "notes": ["The energies count from a single molecule, but its vapour can be largely dimers or larger clusters, from which it would bind less strongly."], "doubts": ["Some of these results are doubtful; see the notes after them."], "adsorption_energy_eV": {"r²SCAN+rVV10": -2.27, "rev-vdW-DF2": -1.99, "vdW-DF2": null}, "why_null": {"vdW-DF2": "It didn't keep this form in that functional. It is split into ClGa (bonded to the surface's Co) and 2 × Cl (bonded to the surface's Si). Within the adsorbate 2 Ga–Cl bonds opened."}, "agreement": "The 2 functionals agree on the sign. They span 0.28 eV, or 12% of r²SCAN+rVV10's value.", "lower_product_from_another_start": {"about": "So in r²SCAN+rVV10 the whole adsorbate is at best metastable. The barrier to this wasn't calculated and may be high, and other products may lie lower.", "binding": "It is split into Cl2Ga (bonded to the surface's Co and Si) and Cl (bonded to the surface's Co and Si). Within the adsorbate 1 Ga–Cl bond opened.", "energy_from_the_same_zero_eV": {"r²SCAN+rVV10": -2.5, "rev-vdW-DF2": -2.16, "vdW-DF2": null}, "why_null": {"vdW-DF2": "It didn't keep this form in that functional. It is split into ClGa (bonded to the surface's Co) and 2 × Cl (bonded to the surface's Si). Within the adsorbate 2 Ga–Cl bonds opened."}}, "in_r²SCAN+rVV10": {"geometry": {"about": "A bond here is a distance within 0.4 Å of the sum of two covalent radii, or 0.3 Å with H.", "binding": "Its Ga is bonded to 1 Co of the surface; 2 of its Cl are each bonded to 1 Si of the surface.", "bonds_to_the_surface": {"adsorbate Ga (which had bonds to 3 Cl) to surface Co": {"ang": [2.3], "bond_index_ICOBI": [0.38]}, "adsorbate Cl (which had bonds to 1 Ga) to surface Si": {"ang": [2.23, 2.23], "bond_index_ICOBI": [0.58, 0.58]}}, "height_of_its_lowest_Ga_over_the_outermost_Si_ang": 1.8, "its_most_changed_bonds_free_and_adsorbed_ang": {"Ga–Cl": [[2.1, 2.506], [2.1, 2.5], [2.1, 2.129]]}, "angles_free_and_adsorbed_deg": {"at its bonded Ga": [[120.0, 120.0, 120.0], [98.9, 99.4, 100.3]]}, "largest_move_in_the_slab_but_for_H_ang": {"Co": 0.14}, "shortest_distance_to_its_periodic_images_ang": 7.42}, "parts_of_the_energy_eV": {"straining_the_slab": 0.17, "straining_the_adsorbate": 2.8, "joining_the_two_in_those_shapes": -5.24}, "rVV10's_term_within_the_whole_eV": -0.46, "bader_charges_e": {"net_on_the_adsorbate's_atoms": -0.86, "at_its_closest_bonds_before_and_after": {"adsorbate Ga (which had bonds to 3 Cl)": [1.61, 1.09], "surface Co": [-1.02, -1.05], "adsorbate Cl (which had bonds to 1 Ga)": [-0.54, -0.7], "surface Si": [0.41, 0.86]}}, "dipole_of_the_free_adsorbate_debye": 0.0, "work_function_clean_and_covered_eV": [5.33, 5.48], "d_band_centre_of_the_clean_site_from_the_fermi_level_eV": {"Co": -1.28}, "vibrations": {"about": "Harmonic and unscaled. The slab is fixed but for atoms bonded to the adsorbate (unless 6.5 or more times as heavy as their partner), so some modes are partly the slab's. The zero-point change is with all of it fixed. The adsorbed list has only modes with over 12% of their kinetic energy on the adsorbate, so it may lack the Co–Ga and Si–Cl stretching against the surface, in which mostly the slab's lighter atom moves. Modes against the surface are rough, and those under 100 cm⁻¹ aren't listed.", "free_per_cm": [464, 464, 378, 138, 125, 125], "adsorbed_per_cm": [426, 404, 383, 294, 240, 175, 159, 146, 136, 114], "change_of_zero_point_energy_on_adsorption_eV": 0.01}, "structure": {"about": "In Å, from the slab's nearest atom, with z along the outward normal.", "cell_ang": [[11.259, 0.0, 0.0], [-5.629, 9.75, 0.0], [0.0, 0.0, 29.0]], "adsorbate": ["Ga -0.11 -2.27 1.79", "Cl -1.03 -2.78 3.64", "Cl 2.19 -3.17 2.22", "Cl 0.28 0.17 2.20"], "nearest_atoms_of_the_slab": ["Si 0.00 0.00 0.00", "Si 1.92 -3.33 0.01", "Co -0.02 -2.23 -0.51", "Si -1.94 -3.34 0.02", "Co 1.89 1.04 -0.76", "Co 3.77 -2.22 -0.76", "Co -1.88 1.02 -0.70", "Co 1.87 -5.47 -0.70", "Si -1.88 -1.15 -1.42", "Si -0.01 -4.38 -1.42", "Si 1.85 -1.16 -1.36"]}}, "as_the_other_functionals_relaxed_it": {"rev-vdW-DF2": {"lattice_longer_by_percent": 0.8, "bond_from_its_Ga_to_Co_ang": 2.31}}, "orbital_levels_from_the_vacuum_eV": {"about": "An empty level within 1.2 eV of the vacuum is left out.", "r²SCAN+rVV10": {"free_adsorbate": {"highest_filled": -8.37, "lowest_empty": -2.71}}}, "notes_on_the_results": {"doubts": ["It counts as whole, but has 2 Ga–Cl bonds stretched by over 18%, and so has gone part of the way to a reaction."]}, "runs_below": "They are those on the slab with its adsorbate, and any that ran out of memory. The references' had like inputs, and are left out with their warnings. The first steps were stopped after six on purpose, which the DFT code can call a failure.", "run_times": ["relaxations with a learned potential, and not DFT (85 atoms): 26 s on one shared H100.", "search for poses with the learned potential PET-MAD-S 1.6.0 and D3 (85 atoms): 847 s on 16 vCPUs (Intel Xeon).", "r²SCAN+rVV10 first steps from several poses in the DFT code, 4 runs (85 atoms): 603 to 3,068 s each on 8 vCPUs (AMD EPYC, Intel Xeon).", "r²SCAN+rVV10 relaxation, 6 runs (85 atoms): 208 to 779 s each on 8 vCPUs (AMD EPYC, Intel Xeon).", "r²SCAN+rVV10 forces at displaced structures, for vibrations, in the DFT code (85 atoms): 10,670 s on 8 vCPUs (Intel Xeon).", "r²SCAN+rVV10 single point, 2 runs (85 atoms): 355 to 749 s each on 8 vCPUs (AMD EPYC, Intel Xeon).", "rev-vdW-DF2 relaxation, 2 runs (85 atoms): 238 to 1,597 s each on 8 vCPUs (AMD EPYC, Intel Xeon).", "rev-vdW-DF2 single point, 2 runs (85 atoms): 59 to 85 s each on 8 vCPUs (AMD EPYC).", "vdW-DF2 relaxation, 2 runs (85 atoms): 405 to 443 s each on 8 vCPUs (AMD EPYC, Intel Xeon).", "vdW-DF2 single point, 2 runs (85 atoms): 129 s each on 8 vCPUs (AMD EPYC)."]}